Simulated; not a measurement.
{"formula": "InAlP2", "space_group": "I-42d", "property": "point defect", "of": {"defect": "P vacancy"}, "method": {"name": "DD-RSH-CAM supercell at one k-point, with the atoms held where r²SCAN left them after a search in PBEsol, and corrected for its size", "program": "VASP 6.6.1, with our DFT code for the band gap and the permittivities, and pydefect 0.10.1 for the correction", "known_error": "Seven anion vacancies' levels were 0.2 eV from measured ones on average."}, "notes": ["Charges from +3 to −3 were calculated, in a supercell of 48 atoms whose images lie 10.6 Å apart. There, at one mean-value k-point, away from Γ, VASP relaxed 19 defect structures with PBEsol, and then, with r²SCAN, the best at each charge that the defect held. A relaxation stops, often at its first step in the second functional, once it is predicted to gain under 4 meV more in the first or 8 meV in the second, and that gain is counted. One that runs out of steps may have up to 50 meV left. The size correction (after Kumagai and Oba) uses a static permittivity of 10.9 to 11.1 by axis.", "The remaining notes are on the crystal's structure and ground state.", "The gap in r²SCAN is typically 20 to 30% too narrow, by our tests."], "values": {"host_band_gap_eV": 2.47, "stable_charges": [3, 1, -1], "further_charges_may_be_stable": true, "transition_levels": [{"charges": "+3/+1", "above_valence_band_eV": 0.3, "below_conduction_band_eV": 2.17}, {"charges": "+1/-1", "above_valence_band_eV": 1.64, "below_conduction_band_eV": 0.83}]}, "structure": {"cell": {"a": 5.691, "c": 11.327}, "sites": [["In", "4a", 0, 0, 0], ["Al", "4b", 0, 0, 0.5], ["P", "8d", 0.2773, 0.25, 0.125]], "relaxed_in": "r²SCAN", "starting_structure": "a calculated one from the Alexandria database"}, "ground_state": {"method": "r²SCAN", "program": "our DFT code", "energy_above_hull_meV_per_atom": 0, "magnetic_order": "none"}, "notes_on_the_results": {"notes": ["VASP then ran DD-RSH-CAM on seven of the defect's structures and on the perfect cell, with the atoms held. Those are the states that were stable in r²SCAN or might become so, and the hybrid hasn't tested any other charge. The valence-band top is the perfect cell's highest level, moved by r²SCAN's step from its k-point to the true top, and the gap of 2.5 eV is DD-RSH-CAM's by our DFT code. DD-RSH-CAM's share of exact exchange falls from 100% at short range to 12% at long range, which is the inverse of the crystal's electronic permittivity, and is half way between at 0.4 Å.", "As the Fermi level rises through the gap, the defect's charge goes from +3 to +1, then −1. (+3/+1) lies 0.30 eV above the valence-band top and 2.17 eV below the conduction-band bottom. It takes more than one electron at once (negative U), and there the charge +2 lies 0.17 eV higher. (+1/−1) lies 1.64 eV above the valence-band top and 0.83 eV below the conduction-band bottom. It takes more than one electron at once, but there the charge 0 lies 0.09 eV higher, so near that a negative U isn't shown.", "Counting from the valence-band top, the study from r²SCAN's energies, in HSE06's gap of 2.4 eV, has (+3/+1) at 0.20 eV; (+1/−1) at 1.54 eV. That puts (+3/+1) 2.16 eV and (+1/−1) 0.82 eV below HSE06's conduction-band bottom.", "At a charge of +3, its 2 nearest Al (at first 2.37 Å away) move about 0.55 Å outwards, and its 2 nearest In (at first 2.55 Å away) move about 0.5 Å outwards. At a charge of +1, its 2 nearest Al (at first 2.37 Å away) move about 0.4 Å outwards, and its 2 nearest In (at first 2.55 Å away) move about 0.35 Å inwards. At a charge of −1, its 2 nearest Al (at first 2.37 Å away) move about 0.1 Å inwards, and its 2 nearest In (at first 2.55 Å away) move about 0.5 Å inwards."]}, "run_times": {"this_property": ["Our DFT code, r²SCAN DFPT permittivity and Born charges with their ground state (8 atoms, 75 k-points, 7×7×7 k-mesh for the density and further k-points of its own for the field's response): 58 s on 4 vCPUs (AMD EPYC).", "Our DFT code, RPA@r²SCAN dielectric matrix at one q-point with its ground state (8 atoms, 4 k-points, 765 empty bands, 150 eV screening cutoff): 10 s on 16 vCPUs (AMD EPYC).", "Our DFT code, DD-RSH-CAM single point (8 atoms, 75 k-points): 18 s on 16 vCPUs (AMD EPYC).", "Our DFT code, DD-RSH-CAM's screened stand-in single point with band energies (8 atoms, 75 k-points, bands at 3 k-points): 39 s on 16 vCPUs (AMD EPYC).", "Our DFT code, r²SCAN single point (8 atoms, 75 k-points): 5 s on 4 vCPUs (AMD EPYC).", "Our DFT code, HSE06 single point with band energies (8 atoms, 75 k-points, bands at 3 k-points): 38 s on 16 vCPUs (AMD EPYC).", "Our DFT code, r²SCAN single point with band energies (8 atoms, 5×5×5 k-mesh, bands at 4 k-points): 6 s on 4 vCPUs (AMD EPYC).", "Our DFT code, r²SCAN DFPT Γ-point phonons, permittivity and Born charges with their ground state (8 atoms, 75 k-points, 7×7×7 k-mesh for the density and further k-points of its own for the field's response): 26 s on 16 vCPUs (AMD EPYC).", "pydefect, finite-size charge corrections, 28 runs: 2 s each on 4 vCPUs, summing to 56 s.", "Its runs, timed or not, include those on the perfect crystal, and the semilocal search for the defect's structures."]}}